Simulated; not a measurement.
{"formula": "Sc3C", "space_group": "R-3m", "property": "surface energy and work function", "of": {"face": "(0 1 -1 2)", "termination": "Sc, with ScC at 1.21 Å beneath it as cut"}, "method": {"name": "r²SCAN on a slab", "program": "dft", "known_error": "In our r²SCAN tests on four faces of Fe and Ni, work functions were 0.25 to 1.0 eV too low, and Fe's mean surface energy matched measurement; other magnets' are untested."}, "notes": ["The slab was started in the crystal's magnetic order, and no other was tried at the face.", "The surface stress is rough: in our test on one face of a metal, it went from 0.8 to 1.9 N/m with the mesh and the thickness.", "The moments are sizes, for each element's outermost atoms, however deep those lie. Each is within a sphere whose radius is about 0.4 of its atom's shortest bond, so a change in that bond at the face changes the value by that alone.", "The cut breaks 42.1 Sc–Sc (3.11 to 3.53 Å) and 7.0 Sc–C (2.28 Å) bonds per nm², for the two new faces together.", "The slab is bare and stoichiometric. A learned potential (PET-OMat) chose its cut and starting positions, from which r²SCAN relaxed it. A reconstruction may have been missed, and no other thickness was tried.", "The remaining notes are on the crystal's structure and ground state.", "r²SCAN can give a metal moments that are too large, or that the real one lacks, and can choose the wrong order."], "structure": {"cell": {"a": 3.321, "c": 25.114}, "sites": [["Sc", "3a", 0, 0, 0], ["Sc", "6c", 0, 0, 0.2155], ["C", "3b", 0, 0, 0.5]], "relaxed_in": "r²SCAN", "starting_structure": "a calculated one from the Alexandria database", "slab": {"atoms": 32, "thickness_A": 11.2, "surface_cell": {"a": 3.32, "b": 17.18, "gamma": 90.0}}}, "values": {"surface_energy_J_per_m2": 1.47, "work_function_eV": 2.77, "tensile_surface_stress_averaged_over_directions_N_per_m": 1.2, "outer_atoms_move_out_from_slab_middle_A": {"Sc": -0.18}, "moment_within_spheres_of_topmost_atoms_μB": {"Sc": 0.18}, "their_moment_within_spheres_in_the_crystal_μB": {"Sc": 0.04}}, "ground_state": {"method": "r²SCAN", "program": "dft", "energy_above_hull_meV_per_atom": 78, "magnetic_order": "antiferromagnetic"}, "run_times": {"this_property": ["The learned potential PET-OMat, first guess at the structure, which DFT may not use (8 atoms): 7 s on 4 vCPUs (AMD EPYC).", "The learned potential PET-OMat, screening and relaxations of candidate slabs, 3 runs (at most 96 atoms): from 56 s (1 face) to 2.9 min (13 faces) on 16 vCPUs (AMD EPYC), summing to 4.9 min.", "r²SCAN relaxation in a fixed cell, 7 runs (spin-polarised, cell with vacuum): from 20 s (8 atoms, 121 k-points, 5 steps) to 3.6 min (32 atoms, 33 k-points, 7 steps) on 16 vCPUs, summing to 14 min.", "r²SCAN single point (8 atoms, 289 k-points, spin-polarised, cell with vacuum): 90 s on 4 vCPUs (Intel Xeon).", "r²SCAN single point, 8 runs (spin-polarised): from 41 s (8 atoms, 1,564 k-points) to 3.7 min (16 atoms, 680 k-points) on 16 vCPUs, summing to 16 min.", "Together these used 9.2 vCPU-hours.", "These runs were for 5 cuts of its faces together."]}}